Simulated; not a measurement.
{"formula": "La3YSb2", "space_group": "Immm", "property": "optical response and colour of a metal", "method": {"name": "r²SCAN+rVV10", "program": "dft", "known_error": "In our tests on 21 metals, its reflectance near 633 nm missed the measured one by 4 percentage points in the median, but by 19 to 28 in copper, TiN and AuAl₂, and in an earlier test by 38 in VN."}, "notes": ["The spectrum is that of independent particles, without local fields or spin–orbit coupling. The free electrons' damping isn't calculated, but taken as 0.1 eV. The transitions between bands are smeared by 0.1 eV, and their lifetimes, which would smooth peaks and dips, are left out.", "A reflectance is a flat surface's at normal incidence, and the colour is that of its mirror reflection in daylight. They and ε are means over polarisations. The film is free-standing and has that mean ε, and the sunlight is AM1.5G. The sphere is far smaller than the wavelength, and a value for a range is a mean over photon energy. The dip is the lowest clear local minimum from 390 to 750 nm, and its place is only rough.", "These are the figures of the magnetic order that is given, and can change much with that order. The plasma energy and colour can be far off if the moments are false. r²SCAN+rVV10 misplaces the f levels of La, so the transitions from or to them are unreliable.", "The lowest plasmon is taken as the first energy at which ε₁ rises through zero with an ε₂ under 2, or under 5 if that zero is sharp. The strongest peak of energy loss can lie far higher. Over 8 eV ε₁ often grazes zero, so the plasmon can be many eV wide, and another zero could have counted. Its energy hasn't been tested against measurement."], "caution": "The crystal's structure or ground state is in some doubt; see the notes after the results.", "structure": {"cell": {"a": 4.528, "b": 4.723, "c": 17.898}, "sites": [["La", "2a", 0, 0, 0], ["La", "4j", 0.5, 0, 0.1797], ["Y", "2c", 0.5, 0.5, 0], ["Sb", "4j", 0.5, 0, 0.367]], "relaxed_in": "r²SCAN+rVV10", "starting_structure": "a calculated one from the Alexandria database"}, "values": {"unscreened_plasma_energy_of_free_electrons_eV": 2.67, "least_unscreened_plasma_energy_over_polarisations_eV": 1.92, "polarisation_of_plasmon_and_onset": "along a", "lowest_plasmon_eV": 11.86, "interband_onset_eV": null, "reflectance_percent": {"450 nm": 38, "550 nm": 38, "633 nm": 40, "650 nm": 41}, "permittivity_at_633_nm": {"ε1": 2.7, "ε2": 11}, "dip_in_reflectance": {"wavelength_nm": 410, "reflectance_percent": 37}, "interband_ε2": {"0.5 eV": 32, "0.75 eV": 30, "1 eV": 23, "1.25 eV": 20, "1.5 eV": 14, "2 eV": 11, "3 eV": 9.6, "5 eV": 8.6}, "colour_CIELAB": {"L*": 68, "a*": 0, "b*": 0, "C*": 0}, "sunlight_absorbed_by_an_opaque_piece_percent": 53, "daylight_through_a_10_nm_film_percent": 38, "width_of_hyperbolic_range_eV": 0.0, "absorption_of_a_small_sphere_in_water_um2_per_um3": {"400 to 700 nm": 18, "700 to 1350 nm": 8.2}, "mean_interband_ε2_from_800_to_2500_nm": 23}, "ground_state": {"method": "r²SCAN+rVV10", "program": "dft", "energy_above_hull_meV_per_atom": 29, "magnetic_order": "ferromagnetic"}, "notes_on_the_results": {"notes": ["The free electrons' plasma energy is 2.67 eV (3.1 along a, 2.8 along b and 1.9 along c). The plasmon is given for light polarised along a, where the crystal conducts best. That polarisation's ε₁ first rises through zero at 1.86 eV, but with an ε₂ of 10 that is too damped to count as a plasmon. The lowest zero that is sharp, or has little loss, is the plasmon at 11.86 eV.", "For light polarised along a, the ε₂ of the transitions between bands is already over 1 at 0.3 eV, the lowest energy that is looked at, so no onset is given. A clear window, in which it stays under 1 just above the plasmon, is looked for only where the plasmon lies under 5 eV.", "At 633 nm, depending on the polarisation, it reflects 40% along a, 37% along b and 43% along c, a contrast of 6 points.", "The absorption of a small sphere of it in water has no strong, clear peak between 0.5 and 5 eV, but rises to 52 μm² per μm³ by 5 eV. The sphere's plasmon needs ε₁ near −3.5 and a small ε₂.", "From 0.45 eV to 1.86 eV, ε₁ is negative for one polarisation and positive for another, and that is the widest of several such stretches. But to count as hyperbolic it has to be larger in size than ε₂ in both, and no such range is 0.05 eV wide. Within that stretch it comes nearest at 0.58 eV, where ε is −11 + 37i along a, −3.8 + 39i along b and 8.7 + 28i along c.", "The remaining notes are on the crystal's structure and ground state.", "DFT often gives a metal weak moments that the real one lacks, so this one's may not be real."]}, "run_times": {"this_property": ["r²SCAN+rVV10 single point with independent-particle optics (6 atoms, 512 k-points, 132 bands, k·p interpolation between the k-points, spin-polarised): 86 s on 16 vCPUs (AMD EPYC)."]}}